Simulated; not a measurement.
{"formula": "Ba6PdPt", "space_group": "P-31c", "property": "magnetic ground state among collinear orders", "method": {"name": "r²SCAN", "program": "dft", "known_error": "On metals with no moment on V to Ni or in an f shell in our tests, it told rightly whether a magnet has a net moment or is an antiferromagnet in 4 of 7, gave moments to 7 of 18 that have no magnetic order, and made weak magnets' moments several times too large. Its competing phases and elements may have used any of our builds. Put on one zero, their energies agreed within 0.13 meV per atom in nine of ten, but about one magnetic run in fifty ended in another state."}, "notes": ["The values with spin–orbit coupling rest on a further run, with no atom moved and the spins started along c. All the others leave it out."], "caution": "Some of these results are doubtful; see the notes after them.", "values": {"magnetic_order": "ferromagnetic", "kind_of_order_is_decided_in_this_method": false, "net_moment_μB_per_formula_unit": 0.63, "magnetisation_T": 0.018, "spin_polarisation_at_fermi_level_percent": -10, "with_spin_orbit": {"net_spin_moment_μB_per_formula_unit": 0.47}, "without_it_on_the_same_k_points": {"net_spin_moment_μB_per_formula_unit": 0.46}}, "structure": {"cell": {"a": 7.857, "c": 15.005}, "sites": [["Ba", "12i", 0.0109, 0.3308, 0.1236], ["Pd", "2c", "1/3", "2/3", 0.25], ["Pt", "2b", 0, 0, 0]], "relaxed_in": "r²SCAN", "starting_structure": "a calculated one from the Alexandria database"}, "ground_state": {"method": "r²SCAN", "program": "dft", "energy_above_hull_meV_per_atom": 20}, "notes_on_the_results": {"notes": ["By their coarse meshes of k-points, the list's energies can be several meV off.", "The polarisation is averaged over about 0.1 eV, and is negative since it favours the minority spin.", "The magnetic order is undecided, since a rougher run with opposed spins, which are slight within the atomic spheres, ended near or below parallel spins and wasn't followed up. The values are for the lowest of the other states. The moment lies between the atoms. DFT often gives a metal weak moments that the real one lacks, so this one's may not be real.", "No state is clearly lower than this one, of those found from six collinear starts. The list's distances and energies, per Pd or Pt atom, are from rougher runs with fewer k-points, on the structure relaxed from parallel spins. With the two compared states relaxed and with the full k-points, the best other state lies 15.4 meV per Pd or Pt atom higher. Most of the moment lies outside the spheres of the atoms that count as magnetic, so these energies aren't couplings between those atoms' spins. One rougher run, whose opposed spins are slight within the atomic spheres, ended 2.3 meV per Pd or Pt atom above parallel spins, and isn't counted among the other states. So parallel spins may lead by less or not at all.", "Its states at the Fermi level have no value with spin–orbit coupling, since the ground state and the further runs with it and without it don't all have the same net moment, which may or may not be the coupling's doing."]}}